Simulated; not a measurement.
{"formula": "Sr2Ca3Pd2", "space_group": "C2/m", "property": "plasma frequency and Fermi velocity", "method": {"name": "r²SCAN", "program": "The DFT code and BoltzTraP2 26.3.1", "known_error": "In our tests on 28 metals, its plasma frequencies missed the measured ones by 13% in the median and were mostly too high, most of all in the magnets Fe and FeSn, at 1.7 and 2.6 times the measured."}, "notes": ["BoltzTraP2 interpolated the bands from 1909 irreducible k-points. The sums over the Fermi surface are at 300 K, without spin–orbit coupling. The plasma frequency is Drude's, unscreened. All electrons are taken to have one mean free path λ, which isn't calculated. Correlations that make electrons heavier are left out."], "structure": {"cell": {"a": 12.914, "b": 4.202, "c": 9.302, "beta": 114.77}, "sites": [["Sr", "4i", 0.3358, 0, 0.1999], ["Ca", "2a", 0, 0, 0], ["Ca", "4i", 0.1283, 0, 0.4273], ["Pd", "4i", 0.3352, 0, 0.7718]], "relaxed_in": "r²SCAN", "starting_structure": "a calculated one from the Alexandria database"}, "values": {"plasma_frequency_eV": 2.36, "rms_fermi_velocity_1e5_m_per_s": 4.01, "resistivity_times_mean_free_path_1e-16_ohm_m2": 38.0, "lowest_plasma_frequency_eV": 2.15, "highest_plasma_frequency_eV": 2.57, "resistivity_times_mean_free_path_along_best_axis_1e-16_ohm_m2": 34.3, "resistivity_times_mean_free_path_along_worst_axis_1e-16_ohm_m2": 43.1}, "ground_state": {"method": "r²SCAN", "program": "dft", "energy_above_hull_meV_per_atom": 23, "magnetic_order": "none"}, "notes_on_the_results": {"notes": ["The plasma frequency is 2.57 eV along b, 2.33 at 7° from the normal to the bc plane and 2.15 at 7° from c, with a root mean square of 2.36. On their own k-mesh, these sums have 0.43 states per eV and atom at the Fermi level.", "The resistivity times λ is 34.3 × 10⁻¹⁶ Ω m² along b, 37.7 at 10° from the normal to the bc plane and 43.1 at 10° from c, with a harmonic mean of 38.0."]}, "run_times": {"this_property": ["r²SCAN single point with band energies, 7 runs (7 atoms, 240 k-points): from 10 s (bands at 104 k-points) to 29 s (bands at 1,909 k-points) on 16 vCPUs (AMD EPYC), summing to 1.8 min.", "BoltzTraP2, band interpolation and Boltzmann transport, 4 runs (7 atoms, 5 bands): from 4 s (104 irreducible k-points) to 19 s (1,909 irreducible k-points) on 4 vCPUs (AMD EPYC), summing to 34 s.", "Together these used 31 vCPU-minutes."]}}